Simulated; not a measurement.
{"formula": "C16H24Mn3N22O10", "space_group": "P-1", "property": "altermagnetism and spin splitting", "method": {"name": "r²SCAN+rVV10", "program": "dft", "known_error": "Its classing of a given order agreed with a second analysis for all 137 antiferromagnets in our tests, so it is as sure as the calculated order and structure."}, "notes": ["These values belong to the calculated collinear order, which may well not be the real one, and another order would have others.", "In the calculated order, spins are opposed in all of the Mn1–Mn2 pairs at 3.62 Å. An element's sites are numbered as they come in the structure. The real crystal's pattern can be another.", "The remaining notes are on the crystal's structure and ground state.", "r²SCAN makes azides too stable beside N₂. So an azide can seem stable though the real one would release energy by giving off N₂.", "Without a U, the gap in r²SCAN+rVV10 of a compound with moments on an open d shell can be several times too narrow.", "r²SCAN+rVV10 can choose the wrong magnetic order, or give one to a crystal that really has none."], "caution": "The crystal's structure or ground state is in some doubt; see the notes after the results.", "values": {"is_altermagnet": false, "largest_spin_moment_within_a_sphere_μB": 4.12}, "structure": {"cell": {"a": 7.336, "b": 10.321, "c": 11.088, "alpha": 62.11, "beta": 79.85, "gamma": 83.97}, "sites": [["Mn", "1a", 0, 0, 0], ["Mn", "2i", 0.2007, 0.3502, 0.7556], ["C", "2i", 0.2071, 0.0384, 0.5957], ["C", "2i", 0.2025, 0.8399, 0.5289], ["C", "2i", 0.2462, 0.9829, 0.4947], ["C", "2i", 0.2548, 0.7878, 0.4332], ["C", "2i", 0.3317, 0.0712, 0.3623], ["C", "2i", 0.3484, 0.8766, 0.3052], ["C", "2i", 0.3588, 0.1264, 0.0198], ["C", "2i", 0.4667, 0.1142, 0.1311], ["O", "2i", 0.0943, 0.3042, 0.1447], ["O", "2i", 0.1695, 0.4943, 0.853], ["O", "2i", 0.2567, 0.0224, 0.0494], ["O", "2i", 0.3896, 0.2374, 0.9054], ["O", "2i", 0.4913, 0.3922, 0.2266], ["N", "1g", 0, 0.5, 0.5], ["N", "1h", 0.5, 0.5, 0.5], ["N", "2i", 0.0373, 0.7643, 0.0876], ["N", "2i", 0.0213, 0.484, 0.6087], ["N", "2i", 0.1194, 0.0467, 0.7835], ["N", "2i", 0.1198, 0.9612, 0.7246], ["N", "2i", 0.1571, 0.6872, 0.0647], ["N", "2i", 0.2032, 0.1702, 0.6947], ["N", "2i", 0.2598, 0.1686, 0.5751], ["N", "2i", 0.2687, 0.6113, 0.0418], ["N", "2i", 0.3802, 0.0168, 0.2714], ["N", "2i", 0.4512, 0.4556, 0.6188], ["H", "2i", 0.0242, 0.2186, 0.1666], ["H", "2i", 0.0695, 0.5688, 0.8465], ["H", "2i", 0.1289, 0.3558, 0.0446], ["H", "2i", 0.1305, 0.7698, 0.6301], ["H", "2i", 0.2258, 0.6771, 0.4585], ["H", "2i", 0.2882, 0.5409, 0.8386], ["H", "2i", 0.365, 0.1848, 0.326], ["H", "2i", 0.4002, 0.8395, 0.2289], ["H", "2i", 0.3963, 0.9313, 0.8877], ["H", "2i", 0.4128, 0.4611, 0.1598], ["H", "2i", 0.472, 0.4232, 0.2984], ["H", "2i", 0.4821, 0.2214, 0.1234]], "relaxed_in": "r²SCAN+rVV10", "starting_structure": "a measured one from the Crystallography Open Database"}, "ground_state": {"method": "r²SCAN+rVV10", "program": "dft", "energy_above_hull_meV_per_atom": 265, "magnetic_order": "antiferromagnetic"}, "notes_on_the_results": {"notes": ["It isn't an altermagnet, since a translation takes one spin's atoms to the other's, which makes the two spins' bands the same at every k-point. None of the orders that were searched is one.", "The remaining notes are on the crystal's structure and ground state.", "Its volume ends 7% smaller than in the measured structure from which it began."]}}